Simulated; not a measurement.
{"formula": "Cs3Cu2SnBr9", "space_group": "P-3m1", "property": "magnetic ground state among collinear orders", "method": {"name": "r²SCAN+rVV10", "program": "dft", "known_error": "On oxides and halides that come out as metals without a U in our tests, it told rightly whether a magnet has a net moment or is an antiferromagnet in 25 of 44, and gave moments to 32 of 38 that have no magnetic order. Its competing phases and elements may have used any of our builds. Put on one zero, their energies agreed within 0.13 meV per atom in nine of ten, but about one magnetic run in fifty ended in another state."}, "notes": ["The moments are spins alone, and a site's is that within a sphere whose radius is about 0.4 of its atom's shortest bond.", "A label such as Br1 counts that element's sites, in the structure's order.", "The values with spin–orbit coupling rest on a further run, with no atom moved and the spins started along c. All the others leave it out.", "r²SCAN binds monovalent Cu in halides too weakly against divalent Cu and the metal, by 0.3 to 0.5 eV for each Cu atom in our tests against measurement. So it makes the real CuCl, CuBr and CuI unstable, and halides with less Cu too stable.", "Without a U, r²SCAN+rVV10 can turn an insulating oxide or halide with moments into a metal.", "r²SCAN+rVV10 can give a metal moments that are too large, or that the real one lacks, and can choose the wrong order."], "caution": "Some of these results are doubtful; see the notes after them.", "values": {"magnetic_order": "ferromagnetic", "kind_of_order_is_decided_in_this_method": false, "net_moment_μB_per_formula_unit": 0.46, "magnetisation_T": 0.012, "site_moments_μB": {"Cu": 0.16, "Br1": 0.04}, "spin_polarisation_at_fermi_level_percent": -69, "with_spin_orbit": {"sizes_of_spin_moments_μB": {"Cu": 0.19}, "net_spin_moment_μB_per_formula_unit": 0.64}, "without_it_on_the_same_k_points": {"sizes_of_spin_moments_μB": {"Cu": 0.19}, "net_spin_moment_μB_per_formula_unit": 0.66}, "list_of_orders": [{"order": "parallel spins", "energy_meV_per_magnetic_atom": 0}, {"order": "spins opposed in all of the Cu–Cu pairs at 7.89 Å", "energy_meV_per_magnetic_atom": 2.3}, {"order": "no moments", "energy_meV_per_magnetic_atom": 8.6}]}, "structure": {"cell": {"a": 7.514, "c": 9.227}, "sites": [["Cs", "1a", 0, 0, 0], ["Cs", "2d", "1/3", "2/3", 0.3246], ["Cu", "2d", "1/3", "2/3", 0.8571], ["Sn", "1b", 0, 0, 0.5], ["Br", "3e", 0.5, 0, 0], ["Br", "6i", 0.1716, 0.8284, 0.6707]], "relaxed_in": "r²SCAN+rVV10", "starting_structure": "a calculated one from the Alexandria database"}, "ground_state": {"method": "r²SCAN+rVV10", "program": "dft", "energy_above_hull_meV_per_atom": 30}, "notes_on_the_results": {"notes": ["By their coarse meshes of k-points, the list's energies can be several meV off.", "The polarisation is averaged over about 0.1 eV, and is negative since it favours the minority spin.", "The magnetic order is undecided, since the lowest states are too close to rank with confidence. One of them has opposed spins and no net moment, and the values are for another. The pairs that Br bridges at over 140° are Cu–Br–Cu at 5.08 Å (180°).", "This is the lowest state found from nine collinear starts. The list's distances and energies, per Cu, are from rougher runs with fewer k-points, on the structure relaxed from parallel spins. With the full k-points, and relaxed only where that promised a gain, the best other state lies 2.9 meV per Cu higher.", "The ground state's Fermi level lies about 1.2 eV below a gap of about 0.9 eV, with 2 holes between them for every 15 atoms.", "Its states at the Fermi level have no value with spin–orbit coupling, since the ground state and the further runs with it and without it don't all have the same net moment, which may or may not be the coupling's doing."]}}